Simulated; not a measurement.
{"formula": "ThI2Cl2", "space_group": "C2/m", "property": "band gap under pressure", "method": {"name": "r²SCAN+rVV10, from cells of slightly less and more volume with the shape and atoms relaxed, at 0 K", "program": "dft", "known_error": "In our tests of r²SCAN on nine mostly stiff crystals without moments, the gap's dE/d ln V was on average 1.0 eV from the measured one and its dE/dP 7 meV per GPa, though a soft crystal's error per GPa can be many times that."}, "notes": ["Its molecules, chains or layers are only weakly bound to one another, so the modulus, and any slope per GPa, is rough.", "The slopes leave out spin–orbit coupling, which can change them.", "The remaining notes are on the crystal's structure and ground state.", "The gap of a halide in r²SCAN+rVV10 is typically 25 to 35% too narrow, by our tests.", "With spin–orbit coupling a gap in r²SCAN+rVV10 is usually too narrow, so it needn't be nearer the real one than the gap without."], "caution": "Some of these results are doubtful; see the notes after them.", "structure": {"cell": {"a": 11.375, "b": 8.561, "c": 7.774, "beta": 92.63}, "sites": [["Th", "4i", 0.2036, 0, 0.4343], ["I", "4i", 0.0536, 0, 0.7625], ["I", "4i", 0.3381, 0, 0.1186], ["Cl", "8j", 0.1395, 0.3114, 0.3752]], "relaxed_in": "r²SCAN+rVV10", "starting_structure": "a calculated one, made by putting other elements into a structure from the Materials Project or the Crystallography Open Database and relaxing it with the learned potential PET-OMat"}, "values": {"gap_slope_with_pressure_meV_per_GPa": -63.5, "gap_slope_with_log_volume_eV": 0.86, "least_direct_gap_slope_with_log_volume_eV": -0.17, "hydrostatic_bulk_modulus_GPa": 13.6}, "ground_state": {"method": "r²SCAN+rVV10", "program": "dft", "energy_above_hull_meV_per_atom": 29, "band_gap_eV": 2.99, "band_gap_with_spin_orbit_eV": 2.77, "magnetic_order": "none"}, "notes_on_the_results": {"notes": ["With 2% less and more volume (steps of 0.02 in ln V), and the shape and atoms relaxed, the pressure changes by +0.30 and −0.25 GPa, which is a bulk modulus of 13.6 GPa. Each 1% of volume changes a by 0.31%, b by 0.14% and c by 0.54%, and the angles too.", "The r²SCAN+rVV10 gap changes by −17 meV when squeezed and by +17 meV when stretched, so dE/d ln V is 0.86 eV and dE/dP is −63.5 meV per GPa.", "The least direct gap changes by +3 meV when squeezed and by −4 meV when stretched, so its dE/d ln V is −0.17 eV and its dE/dP is 12.4 meV per GPa.", "In this method a strain lowers the structure's energy, so it is mechanically unstable, and these results are for it with its symmetry kept.", "A slope of under 1 eV in the volume is within the method's error, so even its sign is unsure."]}, "run_times": {"this_property": ["r²SCAN+rVV10 relaxation in a fixed cell, 9 runs (10 atoms, 128 k-points): from 7 s (1 step) to 25 s (3 steps) on 16 vCPUs, summing to 2.5 min.", "r²SCAN+rVV10 single point with band energies, 3 runs (10 atoms, 24 k-points, bands at 29 k-points): 9 to 10 s each on 4 vCPUs (AMD EPYC), summing to 28 s.", "Together these used 42 vCPU-minutes."]}}